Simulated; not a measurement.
{"formula": "Ag2Ni2TeO6", "space_group": "C2/m", "property": "effective masses", "method": {"name": "r²SCAN+U without spin–orbit coupling or phonons, as the bare bands' conductivity masses, averaged over each edge's carriers at 300 K", "program": "The DFT code and BoltzTraP2 26.3.1", "known_error": "We have no test on magnets, whose masses depend strongly on the functional and the U."}, "notes": ["A carrier's mass is the harmonic mean over directions.", "The distance to the next band is the least at one k-point, among the states within 0.1 eV of the edge.", "Spin–orbit coupling on its heavy atoms can change the masses markedly.", "The moments are held in their order, which a real crystal may have lost at 300 K. Another order, even of nearly the same energy, can halve or double a heavy mass.", "These masses can depend strongly on the U, and with the same U two codes differed by a quarter in one of our tests. Real carriers in such a crystal may hop as small polarons, which are left out.", "The remaining notes are on the crystal's structure and ground state.", "In our tests on oxides of divalent Mn or Ni, the gap in r²SCAN with a U was mostly too narrow, by up to 1.8 eV.", "r²SCAN+U can choose the wrong magnetic order, or give one to a crystal that really has none."], "caution": "Some of these results are doubtful; see the notes after them.", "structure": {"cell": {"a": 5.278, "b": 9.008, "c": 6.411, "beta": 115.6}, "sites": [["Ag", "4g", 0, 0.3169, 0], ["Ni", "4h", 0, 0.3343, 0.5], ["Te", "2c", 0, 0, 0.5], ["O", "4i", 0.4061, 0, 0.6858], ["O", "8j", 0.0629, 0.158, 0.3205]], "relaxed_in": "r²SCAN+U (U = 2.4 eV on Ni)", "starting_structure": "a calculated one from the Alexandria database"}, "values": {"electron_mass_mₑ": 0.32, "electron_masses_by_direction_mₑ": {"at 8° from the normal to the ab plane": 0.29, "along b": 0.31, "at 8° from a": 0.38}, "electron_density_of_states_mass_mₑ": 0.32, "effective_density_of_conduction_states_at_300_K_per_cm3": 4.5e+18, "distance_to_the_next_conduction_band_of_its_spin_eV": 2.6, "hole_mass_mₑ": 1.9, "hole_masses_by_direction_mₑ": {"at 9° from c": 0.79, "along b": 3.7, "at 9° from the normal to the bc plane": 16}, "hole_density_of_states_mass_mₑ": 7.0, "effective_density_of_valence_states_at_300_K_per_cm3": 4.7e+20, "distance_to_the_next_valence_band_of_its_spin_eV": 0.03}, "ground_state": {"method": "r²SCAN+U", "program": "dft", "energy_above_hull_meV_per_atom": 19, "magnetic_order": "antiferromagnetic"}, "notes_on_the_results": {"notes": ["The gap of these bands, 0.88 eV, is well under HSE06's, 1.96, but HSE06 can overstate the gaps of such compounds, so either may be the nearer.", "The magnetic cell is twice as large as the crystal's primitive cell. That folds the bands, so the next band can be the same one, brought from another wavevector."]}, "run_times": {"this_property": ["r²SCAN+U single point with band energies, 7 runs (22 atoms, 147 k-points, spin-polarised): from 24 s (bands at 1 k-point) to 80 s (bands at 282 k-points) on 16 vCPUs (AMD EPYC), summing to 6.4 min.", "BoltzTraP2, band interpolation and Boltzmann transport (22 atoms, 10 bands, 671 irreducible k-points): 30 s on 4 vCPUs (AMD EPYC).", "Together these used 1.7 vCPU-hours."]}}